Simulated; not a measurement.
{"formula": "Ge14Si15P3", "space_group": "P1", "property": "plasma frequency and Fermi velocity", "method": {"name": "r²SCAN", "program": "The DFT code and BoltzTraP2 26.3.1", "known_error": "In our tests on 28 metals, its plasma frequencies missed the measured ones by 13% in the median and were mostly too high, most of all in the magnets Fe and FeSn, at 1.7 and 2.6 times the measured."}, "notes": ["BoltzTraP2 interpolated the bands from 1226 irreducible k-points. The sums over the Fermi surface are at 300 K, without spin–orbit coupling. The plasma frequency is Drude's, unscreened. All electrons are taken to have one mean free path λ, which isn't calculated. Correlations that make electrons heavier are left out."], "values": {"plasma_frequency_eV": 1.59, "rms_fermi_velocity_1e5_m_per_s": 3.35, "resistivity_times_mean_free_path_1e-16_ohm_m2": 69.2, "lowest_plasma_frequency_eV": 1.2, "highest_plasma_frequency_eV": 1.89, "resistivity_times_mean_free_path_along_best_axis_1e-16_ohm_m2": 51.0, "resistivity_times_mean_free_path_along_worst_axis_1e-16_ohm_m2": 116}, "structure": {"cell": {"a": 5.564, "b": 7.762, "c": 15.56, "alpha": 88.6, "beta": 88.38, "gamma": 88.39}, "sites": [["Ge", "1a", 0, 0, 0], ["Ge", "1a", 0.0008, 0.4848, 0.501], ["Ge", "1a", 0.0322, 0.5175, 0.7543], ["Ge", "1a", 0.2482, 0.0357, 0.6132], ["Ge", "1a", 0.2343, 0.5042, 0.1274], ["Ge", "1a", 0.2788, 0.5074, 0.623], ["Ge", "1a", 0.5009, 0.2579, 0.8785], ["Ge", "1a", 0.4981, 0.2467, 0.1296], ["Ge", "1a", 0.5109, 0.7714, 0.6213], ["Ge", "1a", 0.7283, 0.7514, 0.2515], ["Ge", "1a", 0.7799, 0.2699, 0.7541], ["Ge", "1a", 0.766, 0.7713, 0.7485], ["Ge", "1a", 0.9872, 0.5065, 0.0007], ["Ge", "1a", 0.9767, 0.4866, 0.2556], ["Si", "1a", -0.0071, -0.0085, 0.2525], ["Si", "1a", 0.0227, 0.0141, 0.7491], ["Si", "1a", 0.2289, -0.0109, 0.3758], ["Si", "1a", 0.257, 0.0075, 0.8728], ["Si", "1a", 0.264, 0.5187, 0.8796], ["Si", "1a", 0.2443, 0.4854, 0.3738], ["Si", "1a", 0.4714, 0.7352, 0.3774], ["Si", "1a", 0.4851, 0.7522, 0.1265], ["Si", "1a", 0.5096, 0.7619, 0.8762], ["Si", "1a", 0.483, 0.2315, 0.3817], ["Si", "1a", 0.735, 0.7603, 0.0019], ["Si", "1a", 0.7434, 0.2369, 0.5004], ["Si", "1a", 0.7495, 0.2533, 0.002], ["Si", "1a", 0.7359, 0.2346, 0.2565], ["Si", "1a", 0.7372, 0.7399, 0.4912], ["P", "1a", 0.2387, -0.0032, 0.1291], ["P", "1a", 0.5393, 0.2552, 0.6314], ["P", "1a", 0.9618, -0.0218, 0.4903]], "relaxed_in": "r²SCAN", "starting_structure": "a calculated one from the Open Quantum Materials Database"}, "ground_state": {"method": "r²SCAN", "program": "dft", "energy_above_hull_meV_per_atom": 94, "magnetic_order": "none"}, "notes_on_the_results": {"notes": ["The plasma frequency is 1.89 eV at 15° from [110], 1.60 at 25° from the normal to the bc plane and 1.20 at 12° from the normal to the ab plane, with a root mean square of 1.59. On their own k-mesh, these sums have 0.18 states per eV and atom at the Fermi level.", "The resistivity times λ is 51.0 × 10⁻¹⁶ Ω m² at 14° from [110], 66.2 at 24° from the normal to the bc plane and 116 at 8° from the normal to the ab plane, with a harmonic mean of 69.2."]}, "run_times": {"this_property": ["r²SCAN single point with band energies, 8 runs (32 atoms, 72 k-points): from 69 s (bands at 62 k-points) to 5.3 min (bands at 613 k-points) on 16 vCPUs (AMD EPYC), summing to 26 min.", "BoltzTraP2, band interpolation and Boltzmann transport, 4 runs (32 atoms): from 2 s (8 bands, 62 irreducible k-points) to 9 s (9 bands, 1,226 irreducible k-points) on 4 vCPUs (AMD EPYC), summing to 16 s.", "Together these used 7.0 vCPU-hours."]}}